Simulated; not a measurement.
{"formula": "K3Mg2F7", "space_group": "I4/mmm", "property": "refractive index and optical absorption", "method": {"name": "r²SCAN by independent particles, moved to HSE06's gap, without excitons, local fields, phonons or spin–orbit coupling", "program": "dft", "known_error": "In our tests on 54 crystals with direct gaps over 1.2 eV, it missed the refractive index measured below the gap by 3% on average, while Abbe numbers were about a quarter too high, and absorption near the edge was often only half the measured."}, "notes": ["The onsets rest on HSE06's gap, which is too narrow in such halides, and leave out excitons, which lower a real edge and so take back part of that error. In our tests on five, that gap lay from 1.5 eV under the measured edge of absorption to 0.3 above it.", "The remaining notes are on the crystal's structure and ground state.", "The gap of a halide in r²SCAN is typically 25 to 35% too narrow, by our tests."], "values": {"refractive_index_at_long_wavelengths": 1.4, "electronic_permittivity": 1.96, "refractive_index_at_589_nm": 1.41, "birefringence_at_long_wavelengths": 0.0, "birefringence_at_589_nm": 0.0, "abbe_number": 120, "onset_of_direct_absorption_at_1_per_μm_eV": 9.22, "onset_above_band_gap_eV": 0.21, "onset_of_direct_absorption_at_10_per_μm_eV": 9.75, "direct_absorption_at_589_nm_per_μm": 0, "efficiency_of_an_ideal_solar_cell_0.5_μm_thick_by_direct_absorption_percent": 0.0}, "structure": {"cell": {"a": 3.971, "c": 21.065}, "sites": [["K", "2a", 0, 0, 0], ["K", "4e", 0, 0, 0.186], ["Mg", "4e", 0, 0, 0.4049], ["F", "2b", 0, 0, 0.5], ["F", "4e", 0, 0, 0.3105], ["F", "8g", 0, 0.5, 0.0943]], "relaxed_in": "r²SCAN", "starting_structure": "a calculated one, made by putting other elements into a structure from the Materials Project or the Crystallography Open Database and relaxing it with the learned potential PET-OMat"}, "ground_state": {"method": "r²SCAN", "program": "dft", "energy_above_hull_meV_per_atom": 0, "magnetic_order": "none"}, "notes_on_the_results": {"notes": ["Every transition is moved up by 1.33 eV, which makes the least direct gap 9.21 eV, as in HSE06. The band gap in HSE06 is 9.01 eV, and without phonons nothing is absorbed between the two.", "The transition across r²SCAN's least direct gap, at Γ, is allowed: its Kane energy 2|p|²/m is 3.72 eV, as a mean over polarisations (5.6 across c and 0.00 along c). That is summed over the 2 transitions within about 0.03 eV of the lowest. Another strong transition lies only 0.09 eV higher, and isn't counted.", "The polarisations' onsets lie close together: their spread, from where one reaches 1 per μm to where all do, is 0.07 eV.", "Up to 16 eV, the mean ε₂, smoothed by 0.1 eV, has peaks of 0.90 at 11.7 eV and 2.5 at 13.6 eV."]}, "run_times": {"this_property": ["HSE06 single point with band energies (12 atoms, 49 k-points, bands at 4 k-points): 20 s on 16 vCPUs (Intel Xeon).", "r²SCAN single point with independent-particle optics (12 atoms, 100 k-points, 50-point k-mesh for the optics, 92 bands, k·p interpolation between the k-points): 55 s on 4 vCPUs (Intel Xeon).", "r²SCAN single point with independent-particle optics (12 atoms, 100 k-points, 1 k-point for the optics, 30 empty bands): 15 s on 4 vCPUs (Intel Xeon).", "Together these used 10 vCPU-minutes."]}}